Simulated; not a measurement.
{"material": "amorphous B₃₉Al₃₅Si₂₆ oxide", "family": "silicate glasses and oxynitrides", "design": {"base": "Si", "second": "Al", "second_percent": 35, "third": "B", "third_percent": 39, "fourth": null, "fourth_percent": 0, "nitrogen": 0}, "nominal_atomic_percent": {"Al": 13.31, "B": 14.83, "O": 61.98, "Si": 9.89}, "method": "One cell of this glass, which learned potentials quenched from the melt and DFT then relaxed. One cell's values scatter about the glass's. Springs kept the hot anions from pairing. So fast a quench leaves more disorder than a real glass has, and the composition may really crystallise or unmix. VASP then calculated the cells in r²SCAN+rVV10 at one k-point, without spin. A cell counts as relaxed if no force is over 0.15 eV/Å. A learned potential proposes how the ions follow a strain or a field, and directions in which it slides are pinned. That can leave one cell's modulus a fifth too high. The moduli are Voigt's averages, an upper bound. Neighbours are counted within 1.32 times the cation's usual distance to its three nearest anions, and their means are over the cations. The mean bond length averages each kind of bond's median. The formation energy is from the elements' crystals and molecules, whose runs had their own cutoff and k-meshes, with no correction. The electrons' responses are plain r²SCAN's. The spectrum is of independent electrons on a finer mesh, with the empty bands raised by HSE06's shift. Tauc's line is fitted where α is 30,000 to 200,000 per cm, and no gap is given where it ends well below the cells' lowest transitions. The index is at 633 nm, from ε∞ in a finite field, with that spectrum's dispersion.", "check_against_measurements": {"summary": "Against measurements on dense films and bulk glasses of oxides and oxynitrides, this method's mean error, and its root-mean-square error in a change, were: density 1% low and 5% (45 cases); Young's modulus 18% low and 21% (29 cases); index 1% high and 3% (34 cases); dielectric constant κ 3% low and 37% (76 cases); Tauc gap 13% low and 23% (31 cases, and 1 with no value). Over amorphous materials of all sorts, they were 1% high and 2% for 50 bond lengths, and 1% high and 13% for 53 coordination numbers. No formation energy or thermal conductivity was compared.", "properties": {"density": {"bar": "met", "least_change_taken_as_resolved": "12%"}, "Young's modulus": {"bar": "missed, with an error in a change of 21% (23% among films), against a bar of 11% and 64% for predicting no change", "least_change_taken_as_resolved": "26%"}, "refractive index": {"bar": "missed, with an error in a change of 4.1% among films, against a bar of 3.5% and 19% for predicting no change", "least_change_taken_as_resolved": "7%"}, "dielectric constant κ": {"bar": "missed, with an error in a change of 37% (45% among films), against a bar of 15% and 90% for predicting no change", "least_change_taken_as_resolved": "57%"}, "Tauc gap": {"bar": "missed, with an error in a change of 23%, against a bar of 9% and 39% for predicting no change", "least_change_taken_as_resolved": "26%"}, "mean bond length": {"bar": "missed, with an error in a change of 2.7% among films, against a bar of 2% and 22% for predicting no change", "least_change_taken_as_resolved": "4%"}, "mean coordination number": {"bar": "missed, with an error in a change of 13% (15% among films), against a bar of 10% and 69% for predicting no change", "least_change_taken_as_resolved": "17%"}}}, "atoms_in_the_cell": {"Al": 13, "B": 15, "O": 60, "Si": 9}, "density_g_per_cm3": 2.576, "youngs_modulus_gpa": 87.209, "mean_coordination": 3.865, "mean_bond_length_angstrom": 1.634, "formation_energy_ev_per_atom": -2.852, "bulk_modulus_gpa": 56.685, "shear_modulus_gpa": 35.063, "failures": [], "structure_from_the_learned_potential": {"cubic_cell_side_angstrom": 10.372, "positions_angstrom": {"Al": [[5.851, 0.23, 6.869], [1.27, 5.368, 8.902], [8.467, 1.136, 7.327], [2.208, 8.771, 1.192], [0.0, 8.965, 7.428], [5.199, 3.328, 5.754], [5.357, 3.737, 8.41], [9.749, 9.537, 0.304], [3.208, 9.358, 8.324], [3.871, 5.902, 7.776], [0.177, 8.563, 3.182], [7.256, 6.969, 3.518], [4.978, 7.641, 2.061]], "B": [[0.214, 5.961, 4.048], [0.081, 4.85, 1.853], [4.93, 6.068, 4.792], [4.898, 7.936, 6.7], [6.021, 2.422, 2.842], [1.167, 2.258, 5.783], [1.648, 2.235, 2.178], [1.603, 7.434, 7.194], [7.383, 1.592, 4.691], [5.504, 0.145, 1.749], [7.943, 8.745, 2.162], [1.572, 2.718, 8.245], [7.891, 3.772, 7.222], [3.635, 3.601, 2.387], [3.534, 9.812, 3.18]], "O": [[8.221, 5.082, 7.107], [8.785, 8.061, 3.036], [2.849, 5.824, 9.668], [10.336, 2.155, 5.188], [4.664, 6.686, 6.065], [1.158, 5.361, 1.115], [7.018, 0.624, 8.334], [5.43, 5.483, 8.768], [8.942, 7.488, 7.19], [9.943, 5.807, 5.263], [9.819, 0.155, 7.198], [9.375, 4.297, 1.218], [5.384, 2.413, 9.493], [0.477, 8.622, 1.348], [1.663, 8.326, 8.309], [2.616, 9.822, 10.142], [3.768, 4.741, 1.62], [8.396, 1.426, 3.822], [2.258, 1.699, 1.055], [2.069, 6.123, 7.352], [4.72, 0.028, 8.425], [5.767, 0.112, 0.425], [8.297, 9.601, 1.216], [5.958, 0.958, 2.662], [2.301, 9.479, 2.808], [9.549, 8.658, 9.165], [0.062, 4.885, 3.211], [4.51, 9.495, 2.151], [1.313, 3.675, 9.13], [7.054, 4.705, 0.141], [4.69, 1.534, 6.191], [6.515, 3.449, 7.05], [0.427, 1.807, 2.597], [5.18, 6.873, 3.69], [10.099, 6.083, 9.11], [5.614, 8.966, 6.275], [7.515, 5.569, 2.588], [4.092, 4.108, 7.238], [0.165, 0.613, 10.216], [8.738, 2.82, 7.567], [4.208, 7.822, 7.917], [1.294, 2.927, 6.94], [4.664, 2.866, 2.781], [2.265, 1.738, 5.142], [4.937, 4.745, 4.753], [2.124, 1.518, 8.697], [7.316, 0.891, 5.901], [2.344, 3.237, 2.776], [5.448, 6.882, 0.599], [7.44, 6.737, 5.201], [3.963, 10.326, 4.32], [0.868, 7.957, 6.228], [7.031, 3.017, 2.068], [10.341, 10.04, 4.054], [6.661, 8.314, 2.429], [2.866, 10.007, 6.71], [6.38, 2.513, 4.412], [3.122, 7.276, 1.491], [0.876, 7.059, 3.664], [7.527, 7.024, 9.421]], "Si": [[8.659, 6.262, 6.089], [5.739, 0.862, 9.388], [7.76, 4.36, 1.589], [3.357, 0.685, 5.644], [1.721, 0.897, 10.135], [10.009, 1.208, 3.898], [8.989, 7.165, 8.821], [2.732, 5.757, 0.923], [6.362, 6.063, 9.996]]}}, "structure_relaxed_by_dft": {"cubic_cell_side_angstrom": 10.361, "positions_angstrom": {"Al": [[5.854, 0.217, 6.868], [1.258, 5.382, 8.902], [8.464, 1.127, 7.337], [2.211, 8.769, 1.189], [0.016, 8.959, 7.42], [5.186, 3.32, 5.758], [5.337, 3.724, 8.41], [9.738, 9.551, 0.301], [3.205, 9.341, 8.319], [3.852, 5.885, 7.772], [0.197, 8.559, 3.176], [7.267, 6.969, 3.507], [4.973, 7.632, 2.067]], "B": [[0.218, 5.949, 4.037], [0.08, 4.837, 1.839], [4.932, 6.047, 4.783], [4.902, 7.913, 6.697], [6.019, 2.412, 2.845], [1.153, 2.275, 5.781], [1.648, 2.23, 2.179], [1.601, 7.425, 7.163], [7.371, 1.586, 4.691], [5.501, 0.129, 1.76], [7.944, 8.759, 2.169], [1.577, 2.738, 8.242], [7.884, 3.768, 7.23], [3.637, 3.596, 2.381], [3.517, 9.799, 3.189]], "O": [[8.22, 5.08, 7.099], [8.788, 8.058, 3.032], [2.848, 5.835, 9.648], [10.316, 2.164, 5.172], [4.671, 6.659, 6.063], [1.156, 5.358, 1.103], [7.021, 0.604, 8.339], [5.405, 5.473, 8.762], [8.953, 7.488, 7.177], [9.938, 5.801, 5.257], [9.824, 0.16, 7.182], [9.365, 4.281, 1.203], [5.376, 2.396, 9.488], [0.478, 8.626, 1.336], [1.649, 8.318, 8.288], [2.615, 9.806, 10.122], [3.765, 4.741, 1.613], [8.378, 1.408, 3.814], [2.27, 1.678, 1.065], [2.051, 6.108, 7.339], [4.72, 0.01, 8.42], [5.764, 0.09, 0.434], [8.3, 9.629, 1.232], [5.962, 0.942, 2.671], [2.284, 9.458, 2.817], [9.53, 8.667, 9.158], [0.057, 4.868, 3.2], [4.49, 9.477, 2.154], [1.328, 3.691, 9.138], [7.045, 4.704, 0.129], [4.692, 1.527, 6.197], [6.502, 3.458, 7.053], [0.42, 1.808, 2.586], [5.175, 6.86, 3.683], [10.076, 6.09, 9.119], [5.629, 8.94, 6.278], [7.515, 5.575, 2.565], [4.072, 4.091, 7.237], [0.173, 0.628, 10.19], [8.721, 2.812, 7.589], [4.188, 7.804, 7.906], [1.262, 2.942, 6.942], [4.665, 2.852, 2.758], [2.259, 1.749, 5.152], [4.925, 4.722, 4.74], [2.143, 1.537, 8.688], [7.311, 0.893, 5.909], [2.345, 3.234, 2.774], [5.441, 6.884, 0.601], [7.436, 6.736, 5.191], [3.947, 10.326, 4.322], [0.881, 7.962, 6.191], [7.037, 3.006, 2.067], [10.333, 10.032, 4.045], [6.656, 8.319, 2.429], [2.862, 9.996, 6.713], [6.371, 2.511, 4.412], [3.115, 7.273, 1.491], [0.879, 7.046, 3.644], [7.496, 7.03, 9.383]], "Si": [[8.655, 6.258, 6.083], [5.738, 0.843, 9.389], [7.752, 4.35, 1.578], [3.349, 0.693, 5.652], [1.733, 0.905, 10.117], [9.991, 1.21, 3.885], [8.971, 7.174, 8.813], [2.731, 5.757, 0.915], [6.345, 6.062, 9.978]]}}, "run_times": ["melt and quench on the learned potential PET-MAD-S 1.6 (with VASP's single points, to correct its pressure), 6 runs (97 to 100 atoms): 5,752 to 6,289 s each on 4 vCPUs (AMD EPYC).", "r²SCAN+rVV10 relaxation in VASP, 6 runs (97 to 100 atoms): 186 to 2,782 s each on 16 vCPUs (AMD EPYC, Intel Xeon).", "r²SCAN response to a field in VASP, 4 runs (100 atoms): 625 to 1,537 s each on 16 vCPUs (AMD EPYC, Intel Xeon).", "r²SCAN response to a field in VASP (again, by damped steps, as the Born charges had missed their sum rule) (100 atoms): 1,757 s on 16 vCPUs (AMD EPYC).", "r²SCAN+rVV10 force constants in VASP, 4 runs (100 atoms): 413 to 682 s each on 16 vCPUs (AMD EPYC).", "r²SCAN+rVV10 elastic constants in VASP, 6 runs (97 to 100 atoms): 541 to 1,344 s each on 16 vCPUs (AMD EPYC, Intel Xeon).", "HSE06 levels in VASP, 4 runs (100 atoms): 74 to 182 s each on 16 vCPUs (AMD EPYC, Intel Xeon).", "r²SCAN optical spectrum in VASP, 4 runs (100 atoms): 329 to 672 s each on 16 vCPUs (AMD EPYC, Intel Xeon)."]}